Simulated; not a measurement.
{"formula": "Fr4CdNi3F12", "space_group": "R-3m", "property": "orbital make-up of the electronic states", "method": {"name": "r²SCAN+U (U = 2.4 eV on Ni), with Löwdin's projections of the states", "program": "our DFT code", "known_error": "In our tests on eleven compounds of Cr to Ni, VASP's U, which acts on other orbitals than our DFT code's, gave the d states 1 to 9 points more of the valence edge, in one made the lowest empty state another band's, and moved the d states' centre up by up to 0.4 eV and the anion's p down by up to 0.6 in the five where those were compared, while another choice of orbitals often changes a share by 10 to 60% of itself."}, "notes": ["Our DFT code projects the states on free atoms' orbitals, made orthogonal by Löwdin's method, and our own script averages over energy, so counts and shares are approximate.", "A shell's centre is the mean energy of the middle 80% of its filled states, over all its element's atoms, and its marks are the means around their 10% and 90% points. Its count includes its share of the bonds, so a formally empty shell has one too.", "What a shell has below the lowest energy that is counted, as in the 2s bands of N, O and F, is left out, so its count can be short.", "In our tests against measurement (in arXiv:1505.05245 and arXiv:2007.11150), r²SCAN put the d states of Zn and Cd 1.6 to 3.2 eV too high.", "Energies are from the valence-band top, and states are counted down to −12 eV, or −17 for Cd 4d. A shell may have gaps between its marks, so its centre is a mean and needn't be a level. Weight in a distant band can pull a mark far out, and the centre too.", "The U lowers the filled states of the shell that it acts on and raises the empty ones, so these figures depend on its size.", "The shares of the highest filled and the lowest empty state are means over any states that are degenerate with them. Those within 0.3 eV can differ, since a flatter band nearby can outweigh that state.", "The rest of the states lies in shells that aren't named, such as most elements' outer s, or in no orbital, as between the atoms. At the lowest empty state it is so large that the named shells are a poor description. Most metals' empty p shells aren't projected on, so their neighbours' counts and shares take in part of that weight.", "The values leave out spin–orbit coupling.", "The remaining notes are on the crystal's structure and ground state.", "Nearly all the compounds of Fr from which the hull is built are copies of like elements' compounds, so a missing competing phase is likelier than usual.", "In our tests on five chlorides and bromides, the gap in r²SCAN with a U was up to 1.5 eV too narrow. We have tested no fluoride, whose gap may be several eV too narrow.", "r²SCAN+U can choose the wrong magnetic order, or give one to a crystal that really has none."], "structure": {"cell": {"a": 6.308, "c": 30.119}, "sites": [["Fr", "6c", 0, 0, 0.13], ["Fr", "6c", 0, 0, 0.2856], ["Cd", "3a", 0, 0, 0], ["Ni", "3b", 0, 0, 0.5], ["Ni", "6c", 0, 0, 0.4096], ["F", "18h", 0.1382, 0.8618, 0.4559], ["F", "18h", 0.1589, 0.8411, 0.6254]], "relaxed_in": "r²SCAN+U (U = 2.4 eV on Ni)", "starting_structure": "a guess, made by putting other elements into another crystal's structure, with its cell estimated from like compounds, by learned potentials and a fit to DFT's volumes"}, "values": {"filled_shells": {"Cd 4d": {"electrons_per_atom": 10.0, "centre_eV": -5.88, "lower_mark_eV": -6.3, "upper_mark_eV": -3.7}, "Ni 3d": {"electrons_per_atom": 8.2, "centre_eV": -1.66, "lower_mark_eV": -4.5, "upper_mark_eV": -0.2}, "F 2p": {"electrons_per_atom": 5.8, "centre_eV": -2.34, "lower_mark_eV": -4.6, "upper_mark_eV": -0.8}}, "shares_within_0.3_eV_of_the_valence_band_top_percent": {"Ni 3d": 59, "F 2p": 39, "the rest": 2}, "shares_within_0.3_eV_of_the_conduction_band_bottom_percent": {"Ni 3d": 58, "F 2p": 6, "the rest": 35}, "shares_of_the_highest_filled_state_percent": {"Ni 3d": 66, "F 2p": 32, "the rest": 2}, "shares_of_the_lowest_empty_state_percent": {"F 2p": 5, "the rest": 95}}, "ground_state": {"method": "r²SCAN+U", "program": "our DFT code", "energy_above_hull_meV_per_atom": 0, "magnetic_order": "antiferromagnetic"}, "run_times": {"this_property": ["Our DFT code, r²SCAN+U single point with density of states (40 atoms, 36 k-points, 324-point k-mesh for the density of states, spin-polarised): 5.3 min on 16 vCPUs (Intel Xeon)."]}}